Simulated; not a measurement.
{"formula": "AsI3", "space_group": "R-3", "property": "lattice thermal conductivity", "of": {"temperature_K": 300}, "method": {"name": "the phonons' Boltzmann equation with three-phonon, four-phonon and isotope scattering, and wave-like tunnelling between branches, on forces from r²SCAN+rVV10", "program": "The DFT code, phono3py 4.13 and FourPhonon 1.3, with our own scripts for the force constants", "known_error": "In our test of r²SCAN+rVV10 near 300 K on 14 crystals of layers or chains, and none of molecules, it was typically a factor of 1.4 from the measured value, and mostly too high."}, "notes": ["The conductivity is a mean over directions, for the perfect lattice as it is at 0 K, whether or not that survives to this temperature.", "The force constants were fitted to the forces in 170 randomly displaced supercells, with Born charges found by perturbation theory with r²SCAN.", "Across weak bonds the value is the least sure: in three layered crystals, other random supercells moved it by 11 to 24%, and the ratio of the best direction to the worst by up to 37%.", "The strongest bonds set the cubic forces' share, which says little of a loosely held atom.", "The carriers' medians are weighted by the heat that each mode carries, and that of the free path needn't be the product of the other two. These medians follow whichever modes still carry the heat, so more scattering can raise them.", "The carriers' speed along a direction is only its part that way, and the figures that name no direction are of the mean.", "Branches are counted from the lowest at each wavevector.", "The phonons' mesh has 1,089 wavevectors, and a listed mode's share of the heat is that of all its equivalent wavevectors together. The modes nearest Γ also stand for the longer waves that the mesh misses, so their shares, and those of the lowest frequencies, depend on the mesh. The four-phonon rates are sampled at random, so the lifetime and share of a mode that is scattered mostly that way can be far off.", "Tunnelling between branches is in the conductivity, and is left out of the shares of the heat and of the medians.", "Wavevectors q are in the reciprocal axes of the conventional cell.", "The values leave out spin–orbit coupling.", "The remaining notes are on the crystal's structure and ground state.", "In a crystal of molecules, the gap in r²SCAN+rVV10 was typically 35 to 45% narrower than by G₀W₀ in our tests.", "With spin–orbit coupling a gap in r²SCAN+rVV10 is usually too narrow, so it needn't be nearer the real one than the gap without."], "caution": "Some of these results are doubtful; see the notes after them.", "structure": {"cell": {"a": 7.156, "c": 20.42}, "sites": [["As", "6c", 0, 0, 0.1825], ["I", "18f", 0.0055, 0.325, 0.7495]], "relaxed_in": "r²SCAN+rVV10", "starting_structure": "a measured one from the Crystallography Open Database"}, "values": {"conductivity_W_per_m_K": 0.59, "conductivity_by_axis_W_per_m_K": {"a": 0.72, "b": 0.72, "c": 0.34}, "isotopically_pure_conductivity_W_per_m_K": 0.59, "conductivity_in_100_nm_grains_W_per_m_K": 0.52, "conductivity_by_axis_within_one_100_nm_grain_W_per_m_K": {"a": 0.63, "b": 0.63, "c": 0.29}, "frequency_below_which_heat_is_carried_in_100_nm_grains_cm-1": {"50%": 28, "90%": 169}, "percent_of_heat_by_the_lowest_three_branches_in_100_nm_grains": 67, "lattice_thermal_diffusivity_mm2_per_s": 0.55, "isochoric_heat_capacity_MJ_per_m3_K": 1.08, "heat_carriers": {"median_free_path_nm": 7.9, "median_speed_km_per_s": 1.2, "median_lifetime_ps": 6.8, "percent_of_heat_capacity_that_carries_half_the_heat": 2.4}, "heat_carriers_along_the_best_direction": {"median_speed_km_per_s": 0.9, "median_lifetime_ps": 6.7, "percent_of_heat_capacity_that_carries_half_the_heat": 1.7}, "heat_carriers_along_the_worst_direction": {"median_speed_km_per_s": 0.83, "median_lifetime_ps": 8.2, "percent_of_heat_capacity_that_carries_half_the_heat": 0.74}, "frequency_below_which_heat_is_carried_cm-1": {"50%": 25, "90%": 165}, "percent_of_heat_by_frequency_cm-1": {"0 to 20": 38, "20 to 40": 33, "40 to 60": 8, "60 to 80": 6, "80 to 100": 1, "100 to 120": 0, "120 to 140": 0, "140 to 160": 1, "160 to 180": 4, "180 to 200": 6, "over 200": 2}, "percent_of_heat_by_branch": {"1": 23, "2": 26, "3": 22, "4": 2, "5": 1, "6": 2, "7 to 24": 23}, "modes_that_carry_the_most_heat": [{"branch": 3, "at": "q = (1/11, 0, 0)", "equivalent_wavevectors": 6, "frequency_cm-1": 12, "speed_km_per_s": 2.4, "lifetime_ps": 28, "percent_of_heat": 4.0}, {"branch": 2, "at": "q = (1/11, 0, 0)", "equivalent_wavevectors": 6, "frequency_cm-1": 8, "speed_km_per_s": 1.6, "lifetime_ps": 48, "percent_of_heat": 3.1}, {"branch": 1, "at": "q = (1/11, 0, 0)", "equivalent_wavevectors": 6, "frequency_cm-1": 5, "speed_km_per_s": 1.1, "lifetime_ps": 79, "percent_of_heat": 2.5}, {"branch": 1, "at": "q = (0, 1/11, 1/3)", "equivalent_wavevectors": 6, "frequency_cm-1": 9, "speed_km_per_s": 1.4, "lifetime_ps": 38, "percent_of_heat": 1.8}, {"branch": 1, "at": "q = (1/11, 0, 1/3)", "equivalent_wavevectors": 6, "frequency_cm-1": 10, "speed_km_per_s": 1.4, "lifetime_ps": 35, "percent_of_heat": 1.6}, {"branch": 3, "at": "q = (1/11, 0, 1/3)", "equivalent_wavevectors": 6, "frequency_cm-1": 15, "speed_km_per_s": 2.1, "lifetime_ps": 14, "percent_of_heat": 1.6}, {"branch": 3, "at": "q = (0, 1/11, 1/3)", "equivalent_wavevectors": 6, "frequency_cm-1": 15, "speed_km_per_s": 2.2, "lifetime_ps": 13, "percent_of_heat": 1.4}, {"branch": 2, "at": "q = (0, 1/11, 1/3)", "equivalent_wavevectors": 6, "frequency_cm-1": 10, "speed_km_per_s": 1.4, "lifetime_ps": 29, "percent_of_heat": 1.4}], "heat_capacity_weighted_anharmonic_linewidth_percent_of_frequency": 3.6, "cubic_forces_at_classical_thermal_displacements_percent_of_harmonic": 21, "four_phonon_percent_of_heat_carrying_phonons_scattering": 16, "tunnelling_percent_of_conductivity": 15}, "ground_state": {"method": "r²SCAN+rVV10", "program": "dft", "energy_above_hull_meV_per_atom": 0, "magnetic_order": "none"}, "notes_on_the_results": {"notes": ["The conductivity would be 21% higher without four-phonon scattering, and unchanged in the relaxation-time approximation.", "Our own correction for the longest sound waves, which phono3py's mesh samples poorly, gives 8% of the conductivity.", "The grains' walls are taken to scatter every phonon. The conductivity in grains includes 0.09 W/(m K) of tunnelling, which was calculated again with the walls' scattering added to the modes' widths. The values by axis within one grain include tunnelling.", "Tunnelling isn't calculated again for the mean values without four-phonon scattering and with one isotope of each element, but is held at 0.09 W/(m K).", "By the fitted force constants, the lowest optical mode at Γ is 42 cm⁻¹, with 99% of its kinetic energy on I; and the lowest mode of the waves that double the cell, at q = (0, 0, 3/2), is 20 cm⁻¹, moving the atoms mostly perpendicular to c, with 79% of its kinetic energy on I and 21% on As. Under 40 cm⁻¹ the fit can be off by tens of cm⁻¹, and can hide a weak instability. A mode can be low because its atoms are heavy, so these shares needn't show which atom is held most loosely.", "A separate calculation of its harmonic spectrum, by frozen waves, found no imaginary mode at its own wavevectors.", "The remaining notes are on the crystal's structure and ground state.", "Its volume ends 6% smaller than in the measured structure from which it began. The calculation leaves out thermal and zero-point expansion."]}, "run_times": {"this_property": ["Drawing of randomly displaced supercells: 1 s on 4 vCPUs (AMD EPYC).", "r²SCAN+rVV10 single point, 4 runs: from 17 s (24 atoms, 4 k-points) to 41 s (40 atoms, 2 k-points) on 4 vCPUs (Intel Xeon), summing to 99 s.", "r²SCAN+rVV10 single point, 170 runs: from 8 s (32 atoms, 9 k-points) to 43 s (40 atoms, 2×2×2 k-mesh) on 16 vCPUs, summing to 52 min.", "r²SCAN DFPT permittivity and Born charges with their ground state (8 atoms, 4×4×4 k-mesh, further k-points of its own for the field's response): 13 s on 16 vCPUs (AMD EPYC).", "phono3py and FourPhonon, phonon Boltzmann transport with three-phonon scattering and randomly sampled four-phonon processes, after a fit of force constants to given forces (8 atoms, 1,089 three-phonon q-points): 3.0 min on 16 vCPUs (Intel Xeon).", "Together these used 15 vCPU-hours."]}}